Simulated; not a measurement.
{"formula": "Sn2PoS6", "space_group": "P-31m", "property": "Mössbauer parameters", "of": {"nucleus": "119Sn"}, "method": {"name": "r²SCAN+rVV10", "program": "dft", "known_error": "In our tests its isomer shifts missed 27 measured ones by 0.12 mm/s on average, and its splittings were typically a quarter off, and too large for tin(II)."}, "notes": ["The parameters are for atoms at rest. Velocities are for the γ ray of 23.87 keV. The splitting has the sign of eQVzz, for the excited level's tabulated quadrupole moment Q of −132 mb (Stone, IAEA, INDC(NDS)-0833, 2021).", "The isomer shift is against CaSnO₃ or SnO₂, from the density at the nucleus by a straight line that is fitted to the measured shifts of 27 sites. How well it ranks similar crystals hasn't been tested.", "Spin–orbit coupling is left out, which can move the gradients at and beside Sn and Po. In our tests it moved some heavy elements' by next to nothing, and Bi's in Bi₂Se₃ by over half.", "The remaining notes are on the crystal's structure and ground state.", "Nearly all the compounds of Po from which the hull is built are copies of like elements' compounds, so a missing competing phase is likelier than usual.", "Without spin–orbit coupling, the gap in r²SCAN+rVV10 of a compound of Pb, Bi or Po can be far wider than the real one, as it is in PbTe and Bi₂Te₃.", "With spin–orbit coupling a gap in r²SCAN+rVV10 is usually too narrow, so it needn't be nearer the real one than the gap without."], "structure": {"cell": {"a": 6.496, "c": 6.013}, "sites": [["Sn", "2c", "1/3", "2/3", 0], ["Po", "1a", 0, 0, 0], ["S", "6k", 0.3522, 0, 0.2481]], "relaxed_in": "r²SCAN+rVV10", "starting_structure": "a guess, made by putting other elements into another crystal's structure, with its cell estimated from like compounds, by learned potentials and a fit to DFT's volumes"}, "values": {"sites": {"Sn": {"isomer_shift_mm_per_s": 1.1, "quadrupole_splitting_mm_per_s": -0.1, "Vzz_1e21_V_per_m2": 1.19, "asymmetry": 0, "Vzz_axis": "along c"}}}, "ground_state": {"method": "r²SCAN+rVV10", "program": "dft", "energy_above_hull_meV_per_atom": 0, "magnetic_order": "none"}, "notes_on_the_results": {"notes": ["By Löwdin's projections, Sn's valence shell holds 1.18 s and 2.01 p electrons, of which the p orbital along the axis of Vzz holds 0.65 electrons, and the two across it 0.68 each on average. These counts move charge from anions to cations, so they compare only between sites with like neighbours, and to about 0.03 electron. In our tests an imbalance of under 0.2 electron followed the gradient poorly. In a few test crystals an s electron was worth about +3.6 mm/s of shift, and a p electron −0.4."]}, "run_times": {"this_property": ["r²SCAN+rVV10 single point with electric field gradients (9 atoms, 6×6×6 k-mesh): 17 s on 4 vCPUs (Intel Xeon).", "r²SCAN+rVV10 single point (9 atoms, 6×6×6 k-mesh): 12 s on 4 vCPUs (AMD EPYC).", "Together these used 1.9 vCPU-minutes."]}}